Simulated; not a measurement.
{"formula": "PtTiS4", "space_group": "P2/m", "property": "band gap", "method": {"name": "HSE06, without phonons or spin–orbit coupling, but for the values that name the coupling", "program": "dft", "known_error": "In our tests on nine compounds of Pd, Pt or Ir without moments, none an oxide, fluoride or chloride, HSE06 missed the measured gap by 0.3 eV on average, either way."}, "notes": ["HSE06's band edges were sought on its k-mesh, at points where the ground state's bands lie at or near their edges, and where its own levels pointed to a narrower gap. So a place that symmetry doesn't fix is usually taken from those bands, and is only rough.", "The change that spin–orbit coupling makes to the gap is from HSE06 made self-consistent with it.", "Coordinates of k are in the reciprocal axes of the conventional cell."], "values": {"band_gap_eV": 1.19, "gap_type": "indirect", "valence_top_at": "Γ", "conduction_bottom_at": "near k = (0.23, 0.24, 0.12)", "least_direct_gap_eV": 1.29, "least_direct_gap_at": "Γ", "band_gap_with_spin_orbit_eV": 1.23, "least_direct_gap_with_spin_orbit_eV": 1.28}, "structure": {"cell": {"a": 5.841, "b": 3.485, "c": 5.697, "beta": 91.35}, "sites": [["Pt", "1a", 0, 0, 0], ["Ti", "1e", 0.5, 0.5, 0], ["S", "2m", 0.3298, 0, 0.7525], ["S", "2n", 0.1619, 0.5, 0.2392]], "relaxed_in": "r²SCAN+rVV10", "starting_structure": "a calculated one from the Alexandria database"}, "ground_state": {"method": "r²SCAN+rVV10", "program": "dft", "energy_above_hull_meV_per_atom": 79, "band_gap_eV": 0.66, "band_gap_with_spin_orbit_eV": 0.67, "magnetic_order": "none"}, "run_times": {"this_property": ["HSE06 single point with band energies, 2 runs (6 atoms): 7 s (45 k-points, bands at 1 k-point) and 18 s (128 k-points, bands at 9 k-points) on 16 vCPUs (AMD EPYC).", "HSE06+SOC single point with band energies (6 atoms, 45 k-points, bands at 1 k-point): 24 s on 16 vCPUs (AMD EPYC).", "Together these used 13 vCPU-minutes."]}}